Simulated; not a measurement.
{"material": "amorphous Ca₀.₇Ga₀.₃O₀.₉₉N₀.₁₁ on Ge", "family": "amorphous insulators on silicon, germanium and other cubic channels", "design": {"channel": "Ge", "host": "Ca", "guest": "Ga", "share": 0.3, "nitrogen": 0.1}, "what": "one cell of amorphous Ca₀.₇Ga₀.₃O₀.₉₉N₀.₁₁", "formula": "Ca38Ga16N6O53", "method": "Quenched from the melt with the learned potential PET-MAD, which also gave the vibrations, and relaxed with its cell in r²SCAN (our DFT code). The gap with vibrations is from one snapshot, so its difference from the gap at rest is noisy. A gap is at Γ. It passes over one filled level for every 20 anions, and up to as many empty ones that are spread over fewer than ten atoms. The optical permittivity is from r²SCAN in VASP.", "check_against_measurements": {"summary": "This method failed its check, against internal photoemission from one group on 12 channels and photoemission from seven groups on silicon. Between channels, a change in the insulator's conduction edge over the channel's valence edge was 0.68 eV off (root mean square), where 0.5 was allowed and predicting no change gives 0.70. A change of insulator was 0.69 eV off for electrons, against 0.64, and 0.87 for holes, against 0.92. Without silica, both were about twice as far off as predicting no change. Against internal photoemission, the conduction edges of insulators other than silica lay 0.5 eV too low on silicon, on average, and 0.5 eV too high on germanium. Barriers for holes were 0.7 eV too high on average, and Al₂O₃'s and HfO₂'s on silicon 0.9 to 2.3 eV too high. Nine of the alloy channels weren't compared, SiGe among them. The channel's gap, which the barrier for electrons subtracts, is unchecked, as are the density, the permittivity and the bonds.", "properties": {}}, "caveats": ["By our own rule, a cell is partly crystallised if its cations' strongest Bragg peak is over half a perfect crystal's. Glassy ones have 0.15 to 0.4 of it, and some lie between.", "The hybrid's gaps of these glasses can miss those of real films by about 2 eV either way. Silica's is 9.9 eV against a measured 8.9 (Afanas'ev and Stesmans, 2000)."], "quench_ps": 14.1, "partly_crystallised": false, "gap_ev": {"r2scan": 2.894, "hse06": 3.832, "dielectric_dependent_pbe0": 4.995, "dielectric_dependent_pbe0_with_vibrations": 4.783}, "cations": {"Ca": {"anions_around": 5.395, "median_bond_angstrom": 2.352}, "Ga": {"anions_around": 4.0, "median_bond_angstrom": 1.877}}, "largest_force_left_ev_angstrom": 0.057, "structure_from_learned_potential": {"lattice_angstrom": [[12.022, 0.0, 0.0], [0.0, 12.022, 0.0], [0.0, 0.0, 12.022]], "sites_fractional": [["Ca", 0.2861, 0.3673, 0.2498], ["Ca", 0.7773, 0.588, 0.7683], ["Ca", 0.0359, 0.4615, 0.1229], ["Ca", 0.8361, 0.974, 0.1954], ["Ca", 0.0042, 0.1842, 0.1061], ["O", 0.8763, 0.4394, 0.7571], ["O", 0.9202, 0.3463, 0.0525], ["O", 0.6941, 0.6984, 0.6446], ["Ca", 0.5018, 0.307, 0.1202], ["Ga", 0.9928, 0.9528, 0.9091], ["O", 0.206, 0.513, 0.8679], ["O", 0.5071, 0.0312, 0.4537], ["Ca", 0.3501, 0.8218, 0.1076], ["O", 0.2637, 0.9875, 0.1422], ["O", 0.757, 0.2204, 0.4725], ["O", 0.9564, 0.6655, 0.7538], ["O", 0.7399, 0.9904, 0.6385], ["O", 0.2118, 0.5617, 0.6407], ["O", 0.0899, 0.2821, 0.8209], ["Ca", 0.8207, 0.0766, 0.7963], ["O", 0.4577, 0.4602, 0.2358], ["Ca", 0.8998, 0.3039, 0.8758], ["Ca", 0.6646, 0.5539, 0.0586], ["Ca", 0.5422, 0.0866, 0.2716], ["Ga", 0.0084, 0.712, 0.1332], ["Ga", 0.0434, 0.2636, 0.6663], ["Ga", 0.1116, 0.1204, 0.8158], ["O", 0.8114, 0.4822, 0.4664], ["Ga", 0.1246, 0.919, 0.1372], ["Ca", 0.4977, 0.7084, 0.6071], ["O", 0.5161, 0.8454, 0.736], ["Ca", 0.5944, 0.1479, 0.5961], ["Ca", 0.6541, 0.4242, 0.3557], ["O", 0.3918, 0.2707, 0.9585], ["O", 0.5069, 0.1043, 0.7639], ["O", 0.182, 0.8166, 0.668], ["N", 0.2441, 0.5218, 0.1121], ["Ca", 0.57, 0.7355, 0.2408], ["O", 0.6992, 0.5863, 0.2499], ["Ca", 0.3411, 0.2012, 0.7397], ["O", 0.4476, 0.5899, 0.7496], ["Ca", 0.9886, 0.5179, 0.4468], ["O", 0.9723, 0.5896, 0.2539], ["Ca", 0.7041, 0.8386, 0.7508], ["Ca", 0.4103, 0.5706, 0.3972], ["N", 0.1191, 0.7851, 0.213], ["O", 0.5065, 0.907, 0.2006], ["O", 0.7078, 0.9317, 0.0485], ["N", 0.4508, 0.9185, 0.957], ["Ca", 0.2315, 0.3505, 0.9658], ["Ca", 0.2318, 0.8745, 0.8449], ["O", 0.2512, 0.0713, 0.8543], ["Ga", 0.4876, 0.9685, 0.8184], ["O", 0.051, 0.9792, 0.7636], ["O", 0.1615, 0.1658, 0.6513], ["O", 0.9882, 0.1055, 0.9276], ["Ca", 0.1628, 0.9928, 0.5806], ["Ga", 0.2037, 0.6987, 0.5715], ["O", 0.8215, 0.7628, 0.3805], ["Ga", 0.8291, 0.6677, 0.258], ["O", 0.6414, 0.2609, 0.2589], ["O", 0.9088, 0.1939, 0.6763], ["O", 0.1048, 0.8875, 0.9848], ["N", 0.878, 0.8497, 0.8833], ["O", 0.3314, 0.7207, 0.4923], ["Ga", 0.3102, 0.5259, 0.7559], ["Ga", 0.3909, 0.5712, 0.1474], ["O", 0.5564, 0.7667, 0.4266], ["Ca", 0.2377, 0.3785, 0.5489], ["Ca", 0.0523, 0.5033, 0.7443], ["Ca", 0.8018, 0.3501, 0.6053], ["O", 0.6348, 0.3075, 0.6901], ["O", 0.7288, 0.0249, 0.3409], ["O", 0.2375, 0.4737, 0.3902], ["Ga", 0.2012, 0.6135, 0.9886], ["O", 0.2706, 0.0241, 0.4325], ["O", 0.6286, 0.3852, 0.0158], ["Ca", 0.7506, 0.2595, 0.0837], ["Ca", 0.5046, 0.4176, 0.6385], ["Ca", 0.2049, 0.106, 0.269], ["Ca", 0.1923, 0.6409, 0.3062], ["O", 0.2939, 0.7272, 0.9461], ["O", 0.3348, 0.3818, 0.7131], ["O", 0.5022, 0.6481, 0.072], ["Ga", 0.3839, 0.1304, 0.4467], ["N", 0.0402, 0.6327, 0.9996], ["O", 0.3724, 0.1954, 0.3031], ["O", 0.1627, 0.2708, 0.146], ["O", 0.3752, 0.694, 0.2548], ["O", 0.5533, 0.5163, 0.4924], ["O", 0.9982, 0.9467, 0.5123], ["Ca", 0.7077, 0.6362, 0.4738], ["Ca", 0.3548, 0.0954, 0.0131], ["Ca", 0.4821, 0.7132, 0.8945], ["Ca", 0.9922, 0.8223, 0.6536], ["O", 0.6972, 0.6952, 0.9183], ["O", 0.0496, 0.386, 0.5789], ["O", 0.0296, 0.0178, 0.2041], ["O", 0.7526, 0.1928, 0.9084], ["N", 0.8567, 0.7633, 0.1338], ["O", 0.8537, 0.1659, 0.2126], ["Ca", 0.396, 0.8682, 0.3901], ["Ca", 0.8691, 0.0768, 0.5305], ["O", 0.4058, 0.2344, 0.5549], ["Ga", 0.5593, 0.9671, 0.0622], ["Ca", 0.6696, 0.9059, 0.4674], ["Ga", 0.7554, 0.1796, 0.3267], ["Ca", 0.5862, 0.2607, 0.8709], ["Ca", 0.0013, 0.8279, 0.3742], ["Ga", 0.7777, 0.8017, 0.003], ["Ga", 0.9702, 0.7177, 0.8943], ["O", 0.0772, 0.6894, 0.4802], ["O", 0.54, 0.1189, 0.0844]]}, "structure_after_r2scan": {"lattice_angstrom": [[12.152, -0.133, -0.243], [-0.133, 12.041, 0.039], [-0.243, 0.039, 11.911]], "sites_fractional": [["Ca", 0.2913, 0.3633, 0.2556], ["Ca", 0.7937, 0.6049, 0.7835], ["Ca", 0.0445, 0.4491, 0.1309], ["Ca", 0.828, 0.9737, 0.194], ["Ca", 0.9985, 0.177, 0.1062], ["O", 0.8796, 0.4534, 0.7585], ["O", 0.9219, 0.3414, 0.0571], ["O", 0.7068, 0.7032, 0.6496], ["Ca", 0.4986, 0.2983, 0.1222], ["Ga", 0.9787, 0.9551, 0.8907], ["O", 0.2127, 0.5075, 0.8699], ["O", 0.5057, 0.0317, 0.4544], ["Ca", 0.3329, 0.8158, 0.1111], ["O", 0.2456, 0.9872, 0.1077], ["O", 0.7602, 0.2061, 0.4822], ["O", 0.9724, 0.6893, 0.7579], ["O", 0.7379, 0.9991, 0.6441], ["O", 0.2128, 0.576, 0.6483], ["O", 0.0903, 0.2852, 0.8243], ["Ca", 0.8173, 0.0911, 0.7961], ["O", 0.4632, 0.4566, 0.2378], ["Ca", 0.8992, 0.3138, 0.8767], ["Ca", 0.6511, 0.5495, 0.0635], ["Ca", 0.5412, 0.0848, 0.2702], ["Ga", 0.0131, 0.6955, 0.1353], ["Ga", 0.0382, 0.2849, 0.6699], ["Ga", 0.1003, 0.1224, 0.8024], ["O", 0.8017, 0.4779, 0.4602], ["Ga", 0.1133, 0.9084, 0.1135], ["Ca", 0.5129, 0.7042, 0.6118], ["O", 0.5275, 0.8463, 0.735], ["Ca", 0.5917, 0.1504, 0.6003], ["Ca", 0.6475, 0.427, 0.3528], ["O", 0.3857, 0.2662, 0.9562], ["O", 0.4999, 0.1044, 0.7663], ["O", 0.1893, 0.8343, 0.659], ["N", 0.2457, 0.5142, 0.1154], ["Ca", 0.5756, 0.7496, 0.2319], ["O", 0.6986, 0.5939, 0.2507], ["Ca", 0.3354, 0.2044, 0.734], ["O", 0.4514, 0.5914, 0.755], ["Ca", 0.9705, 0.545, 0.4517], ["O", 0.9812, 0.5784, 0.253], ["Ca", 0.7123, 0.8452, 0.7554], ["Ca", 0.42, 0.5738, 0.4004], ["N", 0.1346, 0.779, 0.1967], ["O", 0.4812, 0.9101, 0.2042], ["O", 0.6807, 0.8883, 0.0857], ["N", 0.4418, 0.913, 0.9494], ["Ca", 0.2276, 0.3457, 0.9684], ["Ca", 0.2369, 0.8712, 0.841], ["O", 0.2385, 0.0667, 0.8337], ["Ga", 0.4895, 0.965, 0.8145], ["O", 0.0155, 0.9905, 0.741], ["O", 0.1421, 0.1784, 0.6407], ["O", 0.9927, 0.1038, 0.9235], ["Ca", 0.1632, 0.0054, 0.5697], ["Ga", 0.2185, 0.7108, 0.5731], ["O", 0.866, 0.7204, 0.4036], ["Ga", 0.8378, 0.658, 0.2634], ["O", 0.6446, 0.2572, 0.2627], ["O", 0.9045, 0.2143, 0.6875], ["O", 0.0878, 0.866, 0.954], ["N", 0.864, 0.8494, 0.8974], ["O", 0.3483, 0.7206, 0.5017], ["Ga", 0.314, 0.5277, 0.76], ["Ga", 0.3905, 0.5686, 0.1522], ["O", 0.5689, 0.7698, 0.4237], ["Ca", 0.2267, 0.3958, 0.5516], ["Ca", 0.0551, 0.5229, 0.7526], ["Ca", 0.7957, 0.3569, 0.6065], ["O", 0.6345, 0.3055, 0.6971], ["O", 0.7163, 0.0183, 0.3315], ["O", 0.2547, 0.4761, 0.3918], ["Ga", 0.1989, 0.6068, 0.9909], ["O", 0.2701, 0.02, 0.4207], ["O", 0.6246, 0.3773, 0.0221], ["Ca", 0.755, 0.2653, 0.0937], ["Ca", 0.5077, 0.4213, 0.6477], ["Ca", 0.2097, 0.0974, 0.2501], ["Ca", 0.1959, 0.6379, 0.3104], ["O", 0.2887, 0.7225, 0.9454], ["O", 0.3361, 0.3867, 0.7076], ["O", 0.4968, 0.6463, 0.0752], ["Ga", 0.3831, 0.1273, 0.4404], ["N", 0.0379, 0.6207, 0.9975], ["O", 0.3771, 0.1897, 0.2929], ["O", 0.1586, 0.2665, 0.1521], ["O", 0.3769, 0.691, 0.2574], ["O", 0.5597, 0.5185, 0.5023], ["O", 0.0011, 0.9542, 0.4914], ["Ca", 0.7115, 0.6393, 0.4764], ["Ca", 0.353, 0.0887, 0.9946], ["Ca", 0.4816, 0.7148, 0.8997], ["Ca", 0.9995, 0.8166, 0.6225], ["O", 0.6958, 0.6842, 0.9316], ["O", 0.0444, 0.4083, 0.5832], ["O", 0.0217, 0.0002, 0.1864], ["O", 0.7552, 0.1938, 0.92], ["N", 0.8703, 0.7623, 0.1481], ["O", 0.8562, 0.1619, 0.2227], ["Ca", 0.4015, 0.8641, 0.3888], ["Ca", 0.8845, 0.0798, 0.5508], ["O", 0.4018, 0.2266, 0.5539], ["Ga", 0.5454, 0.957, 0.0661], ["Ca", 0.6587, 0.9242, 0.4783], ["Ga", 0.7564, 0.1729, 0.3335], ["Ca", 0.5867, 0.2526, 0.8783], ["Ca", 0.0137, 0.8363, 0.3524], ["Ga", 0.7776, 0.7903, 0.0171], ["Ga", 0.9856, 0.7365, 0.9043], ["O", 0.0968, 0.7035, 0.4719], ["O", 0.5398, 0.1105, 0.0782]]}, "run_times": ["r²SCAN and HSE06 on the channel's crystal in our DFT code (8 atoms): 44 s on 16 vCPUs (Intel Xeon).", "melt, quench and vibrations of the glass with PET-MAD, 6 runs (113 atoms): 1,853 to 2,839 s each on 4 vCPUs (AMD EPYC).", "r²SCAN relaxation of the glass in our DFT code, 6 runs (113 atoms): 197 to 545 s each on 16 vCPUs (AMD EPYC).", "levels of the glass in our DFT code, once with HSE06 and twice with dielectric-dependent PBE0, 6 runs (113 atoms): 411 to 790 s each on 16 vCPUs (AMD EPYC, Intel Xeon).", "melt and quench of the insulator on the channel with PET-MAD, 10 runs (250 atoms): 606 to 1,412 s each on 16 vCPUs (AMD EPYC, Intel Xeon).", "r²SCAN relaxation of the stack in our DFT code, 10 runs (250 atoms): 272 to 870 s each on 16 vCPUs (AMD EPYC)."]}